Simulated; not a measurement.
{"formula": "Li2ZnGeSe4", "space_group": "Pc", "property": "refractive index and optical absorption", "method": {"name": "r²SCAN by independent particles, moved to HSE06's gap, without excitons, local fields, phonons or spin–orbit coupling", "program": "dft", "known_error": "In our tests on 54 crystals with direct gaps over 1.2 eV, it missed the refractive index measured below the gap by 3% on average, while Abbe numbers were about a quarter too high, and absorption near the edge was often only half the measured."}, "notes": ["The onsets share the error of HSE06's gap. In our tests on 150 semiconductors to which it gave 1 to 4 eV, HSE06 missed the measured gap by 0.3 eV on average, and was up to about 1 eV too narrow in ionic ones.", "The remaining notes are on the crystal's structure and ground state.", "The gap in r²SCAN is typically 20 to 30% too narrow, by our tests."], "caution": "Some of these results are doubtful; see the notes after them.", "structure": {"cell": {"a": 6.59, "b": 6.882, "c": 10.556, "beta": 128.42}, "sites": [["Li", "2a", 0, 0.1552, 0], ["Li", "2a", 0.2513, 0.3288, 0.7573], ["Zn", "2a", 0.7421, 0.3197, 0.2492], ["Ge", "2a", 0.4957, 0.1771, 0.5021], ["Se", "2a", 0.1334, 0.19, 0.4993], ["Se", "2a", 0.3834, 0.3235, 0.264], ["Se", "2a", 0.6177, 0.1479, 0.0073], ["Se", "2a", 0.8458, 0.3392, 0.7369]], "relaxed_in": "r²SCAN", "starting_structure": "a measured one from the Crystallography Open Database"}, "values": {"refractive_index_at_long_wavelengths": 2.33, "electronic_permittivity": 5.43, "refractive_index_at_589_nm": 2.48, "refractive_index_at_589_nm_by_polarisation": {"perpendicular to the ab plane": 2.45, "along a": 2.49, "along b": 2.5}, "birefringence_at_long_wavelengths": 0.027, "birefringence_at_589_nm": 0.049, "abbe_number": 11, "onset_of_direct_absorption_at_1_per_μm_eV": 3.01, "onset_above_band_gap_eV": 0.14, "onset_of_direct_absorption_at_10_per_μm_eV": 3.29, "direct_absorption_at_589_nm_per_μm": 0, "efficiency_of_an_ideal_solar_cell_0.5_μm_thick_by_direct_absorption_percent": 4.4}, "ground_state": {"method": "r²SCAN", "program": "dft", "energy_above_hull_meV_per_atom": 0, "magnetic_order": "none"}, "notes_on_the_results": {"notes": ["Every transition is moved up by 0.54 eV, which makes the least direct gap 2.95 eV, as in HSE06. The band gap in HSE06 is 2.87 eV, and without phonons nothing is absorbed between the two.", "The transition across r²SCAN's least direct gap, at Γ, is allowed: its Kane energy 2|p|²/m is 2.44 eV, as a mean over polarisations. Another strong transition lies only 0.09 eV higher, and isn't counted.", "Some polarisation reaches 1 per μm at 2.96 eV, and at 3.11 eV all of them do, a spread of 0.15 eV. The first polarisation lies along b and the last nearly perpendicular to the ab plane, 90° apart.", "Up to 10 eV, the mean ε₂, smoothed, has peaks of 9.2 at 6.0 eV and 6.9 at 7.5 eV.", "Sunlight (AM1.5G) offers 2.6 mA/cm² above the band gap of 2.87 eV, of which a film 500 nm thick on a mirror, with no reflection at its front, absorbs 1.9 by direct transitions. With only the radiative loss of a perfect absorber with that gap, a film's efficiency would be 4.4%.", "Spin–orbit coupling, which is left out, narrows the least direct gap by 0.11 eV, and may move the onsets by as much."]}, "run_times": {"this_property": ["HSE06 single point with band energies (16 atoms, 36 k-points, bands at 9 k-points): 69 s on 16 vCPUs (AMD EPYC).", "r²SCAN single point with independent-particle optics, 2 runs (16 atoms, 48 k-points): 53 s (1 k-point for the optics, 28 empty bands) and 22 min (70 empty bands) on 4 vCPUs (AMD EPYC).", "Together these used 1.8 vCPU-hours."]}}